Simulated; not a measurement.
{"material": "bilayer VRhTe₄", "family": "van der Waals bilayers", "design": {"layer": "VRhTe4"}, "joint": "bilayer VRhTe₄", "method": "Two layers in vacuum, at 0 K, with their atoms and lattice relaxed in r²SCAN+rVV10 (PAW, 500 eV, and 700 eV for the lattice). They are also pressed up to 1.2 Å closer and relaxed again, and the lower minimum is kept. Stiffnesses are those between the layers' centres of mass, with each plane of atoms free to move as a whole, and that for shear is the mean of two directions. The parted layers keep the joint's lattice. Where a crystal has two unlike gaps that alternate, only one is calculated. Band gaps are found on a k-mesh, where any spin–orbit shift is r²SCAN's, and any shift to HSE06 is interpolated from a mesh that may be coarser. Energies and forces have no spin–orbit coupling or dipole correction. No other stacking, magnetic order or charge-density wave is sought.", "check_against_measurements": {"summary": "Against the shear modes of few-layer graphene, hBN and 18 stacks of chalcogenides, measured by Raman scattering or pump and probe, the mean shear stiffness was 38% off in a change between two of them, and it met the check's bar only without Bi₂Te₃ (Zhao et al., 2014), which had been set aside beforehand. It was too low in every case, and by 26 to 62% in the tellurides, among them MnBi₂Te₄ (Bartram et al., 2022), the only magnet or ternary, and one crystal's softer direction was threefold off (Froehlicher et al., 2017). Against breathing modes the normal stiffness was too low in 17 of 20 crystals, and most of its error is from Bi₂Te₃ and MnBi₂Te₄, whose measurements others contradict. The gap was 0.15 Å wider on average than 26 bulk crystals' (Crystallography Open Database), or 0.08 Å without the four whose outermost atoms are pnictogens. The work of separation missed its bar, and at 0.19 J/m² off in a change did no better than predicting none.", "properties": {"shear stiffness": {"bar": "met", "least_change_taken_as_resolved": "40%"}, "normal stiffness": {"bar": "missed, with an error in a change of 76% on all 20 crystals, against a bar of 28%, and 104% for predicting no change", "least_change_taken_as_resolved": "80%"}, "gap between the layers": {"bar": "missed, with an error in a change of 0.33 Å, against a bar of 0.15, and 0.64 for predicting no change", "least_change_taken_as_resolved": "0.35 Å"}}, "failed": {"work of separation": "an error in a change of 0.19 J/m², against a bar of 0.10 and 0.19 for predicting no change"}}, "start": "The layers began as they lie in a library's structure of the crystal, which a learned potential had relaxed. The library doesn't list that structure as measured. Their gap began at 3.04 Å. Once relaxed, they were pressed 1.2 Å closer and relaxed again, which led to the same energy, within 0.002 J/m².", "spins": "The spins began parallel. The cell's moment is 4.05 μB.", "k_mesh": [14, 5], "values": {"normal_stiffness_GPa_per_nm": 77.0, "breathing_mode_per_cm": 30.5, "breathing_mode_share_of_rigid_motion": 1.0, "shear_stiffness_GPa_per_nm": 22.7, "shear_modes_per_cm": [12.1, 20.1], "gap_between_outermost_nuclei_angstrom": 2.683, "nearest_atoms": "Te–Te", "nearest_distance_angstrom": 3.73, "work_of_separation_J_per_m2": 0.428, "rigid_pull_angstrom_and_J_per_m2": [[-0.3565, 0.076], [-0.1765, 0.0155], [0.0035, 0.0], [0.1835, 0.0115], [0.3635, 0.0377], [0.5435, 0.0711], [0.7235, 0.1071], [0.9035, 0.1429], [1.0835, 0.1768]], "one_layer_as_it_lies_in_the_joint": {"method": "r²SCAN+rVV10 without spin–orbit coupling", "band_gap_eV": 0}, "bilayer": {"method": "r²SCAN+rVV10 without spin–orbit coupling", "band_gap_eV": 0}}, "structure_before_relaxing": {"lattice_angstrom": [[3.7706, 0.0, 0.0], [0.0, 12.5312, 0.0], [0.0, 0.0, 25.92]], "symbols": ["V", "Te", "Te", "Rh", "Te", "Te", "Te", "Te", "V", "Rh", "Te", "Te", "V", "Te", "Te", "Rh", "Te", "Te", "V", "Te", "Te", "Te", "Rh", "Te"], "positions_angstrom": [[1.885, 0.623, 9.64], [1.885, 2.284, 7.704], [0.0, 1.236, 11.442], [0.0, 3.061, 9.482], [0.0, 11.698, 8.215], [1.885, 10.605, 10.833], [1.885, 4.341, 10.857], [0.0, 5.423, 8.187], [0.0, 9.149, 9.406], [1.885, 6.702, 9.562], [1.885, 8.527, 7.613], [0.0, 7.48, 11.334], [0.0, 11.908, 16.505], [0.0, 1.926, 17.698], [1.885, 0.833, 15.08], [1.885, 9.47, 16.347], [0.0, 10.247, 14.569], [1.885, 11.296, 18.307], [1.885, 3.382, 16.271], [1.885, 7.109, 15.052], [0.0, 8.19, 17.722], [0.0, 4.004, 14.478], [0.0, 5.829, 16.427], [1.885, 5.051, 18.199]], "layer": [0, 0, 0, 0, 0, 0, 0, 0, 0, 0, 0, 0, 1, 1, 1, 1, 1, 1, 1, 1, 1, 1, 1, 1]}, "structure": {"lattice_angstrom": [[3.7799, 0.0, 0.0], [0.0, 12.5162, 0.0], [0.0, 0.0, 25.92]], "symbols": ["V", "Te", "Te", "Rh", "Te", "Te", "Te", "Te", "V", "Rh", "Te", "Te", "V", "Te", "Te", "Rh", "Te", "Te", "V", "Te", "Te", "Te", "Rh", "Te"], "positions_angstrom": [[1.89, 0.613, 9.813], [1.89, 2.394, 7.968], [0.0, 1.276, 11.584], [0.0, 3.163, 9.722], [0.0, 11.736, 8.371], [1.89, 10.671, 11.165], [1.89, 4.391, 11.07], [0.0, 5.502, 8.413], [0.0, 9.264, 9.708], [1.89, 6.727, 9.803], [1.89, 8.598, 7.935], [0.0, 7.48, 11.544], [0.0, 11.885, 16.221], [0.0, 1.865, 17.499], [1.89, 0.759, 14.774], [1.89, 9.365, 16.07], [0.0, 10.148, 14.34], [1.89, 11.202, 17.982], [1.89, 3.245, 16.035], [1.89, 7.04, 14.775], [0.0, 8.123, 17.452], [0.0, 3.91, 14.267], [0.0, 5.804, 16.122], [1.89, 5.034, 17.876]], "layer": [0, 0, 0, 0, 0, 0, 0, 0, 0, 0, 0, 0, 1, 1, 1, 1, 1, 1, 1, 1, 1, 1, 1, 1]}, "run_times": ["r²SCAN+rVV10 relaxation of the lattice in the DFT code, 2 runs (24 atoms): 1,224 to 2,179 s each on 16 vCPUs (AMD EPYC).", "r²SCAN+rVV10 relaxation, 2 runs (12 to 24 atoms): 152 to 564 s each on 16 vCPUs (AMD EPYC).", "a step, with no result: 745 s on 16 vCPUs (AMD EPYC).", "r²SCAN+rVV10 relaxation of the lattice in the DFT code, 4 runs (24 atoms): 1,961 to 4,762 s each on 16 vCPUs (AMD EPYC).", "r²SCAN+rVV10 relaxation, 3 runs (12 to 24 atoms): 453 to 1,651 s each on 16 vCPUs (AMD EPYC, Intel Xeon).", "r²SCAN+rVV10 single points, 78 runs (24 atoms): 243 to 1,042 s each on 16 vCPUs (AMD EPYC, Intel Xeon).", "r²SCAN+rVV10 band edges, 2 runs (12 to 24 atoms): 92 to 549 s each on 16 vCPUs (AMD EPYC, Intel Xeon).", "r²SCAN+rVV10 single points, 29 runs (24 atoms): 150 to 390 s each on 16 vCPUs (AMD EPYC, Intel Xeon)."]}